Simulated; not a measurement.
{"formula": "LiCe2CuO2Te2", "space_group": "P-4m2", "property": "effective masses", "method": {"name": "r²SCAN without spin–orbit coupling or phonons, as the bare bands' conductivity masses, averaged over each edge's carriers at 300 K", "program": "The DFT code and BoltzTraP2 26.3.1"}, "notes": ["A carrier's mass is the harmonic mean over directions.", "The distance to the next band is the least at one k-point, among the states within 0.1 eV of the edge.", "Spin–orbit coupling on its heavy atoms can change the masses markedly.", "The moments are held in their order, which a real crystal may have lost at 300 K. Another order, even of nearly the same energy, can halve or double a heavy mass.", "Values are capped at 50 mₑ. A heavier mass is only rough, and the interpolation's noise can make it far too light.", "The magnetic cell is 4 times as large as the crystal's primitive cell. That folds the bands, so the next band can be the same one, brought from another wavevector.", "The remaining notes are on the crystal's structure and ground state.", "r²SCAN leaves the 4f electron of trivalent Ce at the Fermi level, which can make an insulator a metal. A partly filled 4f shell has several states in r²SCAN, and a calculation can end in one that is up to 0.1 eV per atom above the lowest.", "Beside the open 4f shell of trivalent Ce, Eu or Yb, the gap in r²SCAN usually opens at the 4f levels, and was 4 to 8 times too narrow in our tests on five oxides.", "r²SCAN can choose the wrong magnetic order, or give one to a crystal that really has none."], "caution": "Some of these results are doubtful; see the notes after them.", "values": {"electron_mass_mₑ": 5.2, "electron_masses_by_direction_mₑ": {"in the ab plane": 3.6, "along c": "over 50"}, "electron_density_of_states_mass_mₑ": 4.4, "effective_density_of_conduction_states_at_300_K_per_cm3": 2.3e+20, "distance_to_the_next_conduction_band_of_its_spin_eV": 0.09, "hole_mass_mₑ": "over 50", "hole_masses_by_direction_mₑ": {"in the ab plane": "over 50", "along c": "over 50"}, "hole_density_of_states_mass_mₑ": 31, "effective_density_of_valence_states_at_300_K_per_cm3": 4.3e+21, "distance_to_the_next_valence_band_of_its_spin_eV": 0.0}, "structure": {"cell": {"a": 4.166, "c": 9.414}, "sites": [["Li", "1a", 0, 0, 0], ["Ce", "2g", 0, 0.5, 0.3778], ["Cu", "1b", 0.5, 0.5, 0], ["O", "1c", 0.5, 0.5, 0.5], ["O", "1d", 0, 0, 0.5], ["Te", "2g", 0, 0.5, 0.8229]], "relaxed_in": "r²SCAN", "starting_structure": "a calculated one from the Open Quantum Materials Database"}, "ground_state": {"method": "r²SCAN", "program": "dft", "energy_above_hull_meV_per_atom": 9, "magnetic_order": "antiferromagnetic", "kind_of_order_is_decided_in_this_method": false}, "notes_on_the_results": {"notes": ["Electrons: 3.58 mₑ in the ab plane and 58 along c, with a harmonic mean of 5.22. Their density-of-states mass, with all bands and valleys, is 4.42 mₑ. At the edge's own wavevector, the next band of its spin lies 0.13 eV higher. Among the states within 0.1 eV of the edge, that vertical distance falls to about 0.09 eV.", "Holes: 160 mₑ in the ab plane and 100 along c, with a harmonic mean of 130. Their density-of-states mass, with all bands and valleys, is 30.9 mₑ. Two bands of one spin meet at the edge, to within 5 meV.", "HSE06 puts a band edge in another valley, so the masses may differ from these.", "The gap of these bands, 0.74 eV, is well under HSE06's, 2.57, so their edges may be other states than the real ones, or have other shapes.", "The conduction band may be cerium's 4f, which r²SCAN misplaces.", "The remaining notes are on the crystal's structure and ground state.", "The magnetic order is undecided, since the states that were compared may fill their orbitals differently."], "on_the_method": {"known_error": "We have no test on magnets or on bands as narrow as its electrons' and holes', whose masses depend strongly on the functional, and whose real carriers often hop as small polarons."}}, "run_times": {"this_property": ["r²SCAN single point with band energies, 5 runs (32 atoms, 64 k-points, spin-polarised): from 6.5 min (bands at 1 k-point) to 46 min (bands at 320 k-points) on 16 vCPUs (Intel Xeon), summing to 1.8 h.", "BoltzTraP2, band interpolation and Boltzmann transport (32 atoms, 32 bands, 61 irreducible k-points): 5 s on 4 vCPUs (AMD EPYC).", "Together these used 29 vCPU-hours."]}}